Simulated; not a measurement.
{"formula": "C12H21N2NaS", "space_group": "P-1", "property": "Seebeck coefficient against doping and temperature", "of": {"carriers": "holes"}, "method": {"name": "Boltzmann equation at a constant relaxation time, on HSE06's bands with spin–orbit coupling, as our own script fitted them to its levels and r²SCAN's", "program": "The DFT code and BoltzTraP2 26.3.1", "known_error": "In our only tests with gaps over 1 eV in r²SCAN, on three oxides and TiCoSb, whose gaps reach 2.2 eV, it fell short of all 14 measured coefficients, typically by a third. Our checks add no k-points between the lines that a note describes, so a value can occasionally be off by several times what they show, above all where many bands cross near an edge, as in a supercell."}, "notes": ["Each mass is that of one parabolic band with as many holes and the same conductivity or Seebeck coefficient.", "While one sign of carrier conducts, the coefficient depends on how the relaxation time changes with energy, and not on its length. The second set of values has scattering in proportion to the density of states, which in doped crystals missed measurements by more, nearly always falling short, and sometimes had the wrong sign.", "The highest power factor is sought among the dopings of 10¹⁷ to 10²¹ per cm³ that give the coefficient the carriers' own sign, and leave the Fermi level within 0.5 eV of the gap.", "Doping only moves the Fermi level in the static crystal's bands, which is crude at 10²¹ per cm³. Phonon drag and polarons are left out, and whether the crystal can be so doped or so heated isn't calculated.", "The remaining notes are on the crystal's structure and ground state.", "The gap in r²SCAN+rVV10 is typically 20 to 30% too narrow, by our tests."], "caution": "Some of these results are doubtful; see the notes after them.", "structure": {"cell": {"a": 5.891, "b": 10.936, "c": 11.636, "alpha": 62.13, "beta": 87.03, "gamma": 81.14}, "sites": [["Na", "2i", 0.2085, 0.1532, 0.4073], ["C", "2i", 0.0148, 0.1109, 0.8023], ["C", "2i", 0.0204, 0.8911, 0.3139], ["C", "2i", 0.0787, 0.5211, 0.6971], ["C", "2i", 0.169, 0.8552, 0.1327], ["C", "2i", 0.1754, 0.2178, 0.0876], ["C", "2i", 0.2359, 0.4093, 0.1206], ["C", "2i", 0.2416, 0.8589, 0.3703], ["C", "2i", 0.2565, 0.4448, 0.4256], ["C", "2i", 0.2977, 0.4606, 0.2139], ["C", "2i", 0.3892, 0.8239, 0.1862], ["C", "2i", 0.425, 0.8258, 0.3023], ["C", "2i", 0.4578, 0.7807, 0.8383], ["N", "2i", 0.1603, 0.4123, 0.3314], ["N", "2i", 0.2954, 0.2583, 0.1681], ["H", "2i", -0.0097, 0.2359, 0.0993], ["H", "2i", 0.0511, 0.4354, 0.1008], ["H", "2i", 0.0936, 0.4064, 0.7377], ["H", "2i", 0.1257, 0.077, 0.6403], ["H", "2i", 0.1572, 0.5447, 0.7658], ["H", "2i", 0.1406, 0.855, 0.0415], ["H", "2i", 0.1873, 0.0836, 0.8436], ["H", "2i", 0.1758, 0.5627, 0.608], ["H", "2i", 0.1593, 0.4034, 0.5149], ["H", "2i", 0.2277, 0.1071, 0.1167], ["H", "2i", 0.2124, 0.2788, -0.0165], ["H", "2i", 0.2484, 0.5585, 0.3887], ["H", "2i", 0.2778, 0.576, 0.1621], ["H", "2i", 0.3181, 0.4666, 0.0263], ["H", "2i", 0.3622, 0.7514, 0.7795], ["H", "2i", 0.3998, 0.73, 0.9397], ["H", "2i", 0.435, 0.395, 0.4478], ["H", "2i", 0.4025, 0.1995, 0.6574], ["H", "2i", 0.4184, 0.8939, 0.8005], ["H", "2i", 0.4778, 0.4229, 0.2454], ["H", "2i", 0.4648, 0.2029, 0.8629], ["S", "2i", 0.2879, 0.8598, 0.5177]], "relaxed_in": "r²SCAN+rVV10", "starting_structure": "a measured one from the Crystallography Open Database"}, "values": {"net_doping_per_cm3": [1e+18, 1e+19, 1e+20, 1e+21], "seebeck_coefficient_microvolt_per_K": {"300 K": [689, 490, 290, 69], "600 K": [706, 508, 308, 92], "900 K": [731, 532, 333, 131]}, "seebeck_coefficient_with_scattering_by_density_of_states_microvolt_per_K": {"300 K": [687, 489, 290, 83], "600 K": [728, 529, 330, 130], "900 K": [781, 583, 385, 200]}, "seebeck_coefficient_by_axis_microvolt_per_K": {"best conducting": {"300 K": [689, 490, 290, 69], "600 K": [701, 502, 302, 82], "900 K": [716, 517, 318, 109]}, "second": {"300 K": [684, 485, 285, 71], "600 K": [739, 541, 343, 164], "900 K": [822, 624, 427, 240]}, "third": {"300 K": [692, 494, 294, 79], "600 K": [738, 539, 340, 122], "900 K": [737, 538, 337, 114]}}, "conductivity_over_relaxation_time_1e18_per_ohm_m_s": {"300 K": [0.003, 0.03, 0.29, 2.1], "600 K": [0.0017, 0.017, 0.17, 1.3], "900 K": [0.0012, 0.012, 0.12, 0.96]}, "conductivity_over_relaxation_time_by_axis_1e18_per_ohm_m_s": {"best conducting": {"300 K": [0.0078, 0.078, 0.76, 5.6], "600 K": [0.0044, 0.044, 0.43, 3.2], "900 K": [0.0031, 0.03, 0.3, 2.3]}, "second": {"300 K": [0.0008, 0.008, 0.077, 0.55], "600 K": [0.00049, 0.0049, 0.048, 0.39], "900 K": [0.00048, 0.0048, 0.048, 0.47]}, "third": {"300 K": [0.00037, 0.0037, 0.036, 0.27], "600 K": [0.00024, 0.0024, 0.024, 0.19], "900 K": [0.0002, 0.0019, 0.019, 0.15]}}, "fermi_level_below_the_valence_band_top_eV": {"300 K": [-0.17, -0.11, -0.05, 0.03], "600 K": [-0.37, -0.25, -0.13, 0.01], "900 K": [-0.58, -0.4, -0.22, -0.02]}, "conductivity_mass_in_electron_masses": {"300 K": [9.4, 9.4, 9.7, 13], "600 K": [16, 16, 17, 22], "900 K": [23, 23, 23, 29]}, "seebeck_mass_in_electron_masses": {"300 K": [4.5, 4.5, 4.4, 2.4], "600 K": [2.6, 2.6, 2.5, 1.6], "900 K": [2.1, 2.1, 2.0, 1.7]}, "highest_power_factor_over_relaxation_time_1e10_W_per_m_K2_s": {"300 K": 3.0, "600 K": 2.1, "900 K": 2.0}, "doping_at_that_power_factor_per_cm3": {"300 K": 3e+20, "600 K": 3e+20, "900 K": 4e+20}, "seebeck_coefficient_at_that_power_factor_microvolt_per_K": {"300 K": 200, "600 K": 204, "900 K": 202}, "gap_of_these_bands_eV": 4.01}, "ground_state": {"method": "r²SCAN+rVV10", "program": "dft", "energy_above_hull_meV_per_atom": 129, "magnetic_order": "none"}, "notes_on_the_results": {"notes": ["The holes are so heavy that they may hop rather than move in bands, which the calculation assumes.", "The bands are r²SCAN's, corrected by a fit to HSE06's own levels at 36 k-points. Near the edges the fit misses a point that is left out of it by about 2 meV, on average.", "The bands have a gap of 4.01 eV.", "Within 0.3 eV of their top, the valence bands have maxima at the zone-boundary point k = (0.5, 0.5, 0.5) (one valley) and at the zone-boundary point k = (0.5, 0, 0) (one valley, 0.18 eV lower). Here k is in the reciprocal axes of the conventional cell. Valleys with a barrier of under 15 meV between them count as one. Where two bands cross, the interpolation can make the crossing look like a valley.", "The sums count the calculated bands' states within 1.2 eV of the band edges, with BoltzTraP2's limit on the Fermi function's argument (fd._FD_XMAX) set to 60. For the second set, our script finds the mean squared velocity at each energy in bins of 0.005 meV, on up to eight randomly shifted k-meshes.", "BoltzTraP2 interpolated the bands from 146 k-points that symmetry leaves distinct, and misses further points near the edges by about 1 meV. The crystal's lattice planes lie up to 10.3 Å apart, so each k-point near a band edge was put on a line of 12 across the zone, at right angles to those planes. As a check, the sums were repeated with lines of half as many, and with a Fourier series that is smoother from one line to the next, each time with other random shifts. That changes the given tables of Seebeck coefficients and conductivities by 2% or less, with a coefficient's size taken as at least 86 μV/K and at most 500.", "The values without an axis are for grains of all orientations side by side. In so low a symmetry the axes are the conductivity's principal ones, which are found anew at each doping and temperature. It can conduct under 5% as well along the third as it does at best, so the coefficient there is of little use.", "The remaining notes are on the crystal's structure and ground state.", "Its volume ends 6% smaller than in the measured structure from which it began. The calculation leaves out thermal and zero-point expansion."]}, "run_times": {"this_property": ["r²SCAN single point, 2 runs (74 atoms): 8 s (16 k-points) and 32 s (72 k-points) on 16 vCPUs (AMD EPYC).", "r²SCAN single point with band energies, 3 runs (74 atoms, 16 k-points): from 14 s (bands at 15 k-points) to 37 s (bands at 82 k-points) on 16 vCPUs (AMD EPYC), summing to 76 s.", "r²SCAN+SOC single point with band energies, 4 runs (74 atoms, 16 k-points): from 29 s (bands at 4 k-points) to 84 s (bands at 40 k-points) on 16 vCPUs (Intel Xeon), summing to 4.2 min.", "Gaussian-process model of a hybrid's correction to the bands, 3 runs: 2 s each on 4 vCPUs (Intel Xeon), summing to 6 s.", "HSE06+SOC single point with band energies, 4 runs (74 atoms, 8 k-points, light settings): from 3.3 min (bands at 6 k-points) to 5.0 min (bands at 9 k-points) on 32 vCPUs (Intel Xeon), summing to 16 min.", "r²SCAN+SOC single point with band energies, 2 runs (74 atoms, 16 k-points): 2.5 min (bands at 58 k-points) and 4.9 min (bands at 57 k-points) on 16 vCPUs (Intel Xeon).", "BoltzTraP2, band interpolation and Boltzmann transport, 3 runs (74 atoms, 10 bands): from 9 s to 9 s (both of those: 146 irreducible k-points) on 4 vCPUs (AMD EPYC), summing to 27 s.", "BoltzTraP2, band interpolation and search for valleys (74 atoms, 10 bands, 37 irreducible k-points): 2 s on 4 vCPUs (AMD EPYC).", "Together these used 12 vCPU-hours."]}}